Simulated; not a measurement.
{"formula": "CuCoAlO4", "space_group": "P4_122", "property": "lattice thermal conductivity", "of": {"temperature_K": 600}, "method": {"name": "the phonons' Boltzmann equation with three-phonon, four-phonon and isotope scattering but none by spins, and wave-like tunnelling between branches, on forces from r²SCAN+U", "program": "The DFT code, phono3py 4.13 and FourPhonon 1.3, with our own scripts for the force constants", "known_error": "In our test of r²SCAN near 300 K on 44 crystals that are bonded in three dimensions, it lay typically 13% above single crystals' measured values and 50% above polycrystals', and one in ten was off by a factor of 2. None of those was a metal or a magnet, or held hydrogen."}, "notes": ["The conductivity is a mean over directions, for the perfect lattice as it is at 0 K, whether or not that survives to this temperature.", "The strongest bonds set the cubic forces' share, which says little of a loosely held atom.", "The carriers' medians are weighted by the heat that each mode carries, and that of the free path needn't be the product of the other two. These medians follow whichever modes still carry the heat, so more scattering can raise them.", "Branches are counted from the lowest at each wavevector.", "The phonons' mesh has 245 wavevectors, and a listed mode's share of the heat is that of all its equivalent wavevectors together. The modes nearest Γ also stand for the longer waves that the mesh misses, so their shares, and those of the lowest frequencies, depend on the mesh.", "Tunnelling between branches is in the conductivity, and is left out of the shares of the heat and of the medians.", "The crystal is taken as perfectly ordered, and any mixing of its elements on one kind of site, as in a solid solution, would usually lower the conductivity, and greatly if their masses differ widely.", "An element's sites are numbered in the order in which the structure lists them.", "The heat capacity and the diffusivity too are the vibrations' alone.", "Wavevectors q are in the reciprocal axes of the conventional cell.", "The remaining notes are on the crystal's structure and ground state.", "r²SCAN binds monovalent Cu in oxides too weakly against divalent Cu and the metal, by about 0.1 eV for each Cu atom in our test against measurement. So it makes Cu₂O unstable against CuO and Cu, though the real one is stable.", "r²SCAN+U can choose the wrong magnetic order, or give one to a crystal that really has none."], "caution": "Some of these results are doubtful; see the notes after them.", "structure": {"cell": {"a": 5.793, "c": 8.165}, "sites": [["Cu", "4a", 0, 0.2549, 0], ["Co", "4c", 0.2485, 0.2485, 0.375], ["Al", "4b", 0.5, 0.2547, 0], ["O", "8d", 0.0305, 0.2602, 0.7571], ["O", "8d", 0.2606, 0.4799, 0.983]], "relaxed_in": "r²SCAN+U (U = 2.3 eV on Co)", "starting_structure": "a calculated one from the Open Quantum Materials Database"}, "values": {"conductivity_W_per_m_K": 12, "conductivity_by_axis_W_per_m_K": {"a": 12, "b": 12, "c": 13}, "isotopically_pure_conductivity_W_per_m_K": 12, "conductivity_in_100_nm_grains_W_per_m_K": 7.2, "conductivity_by_axis_within_one_100_nm_grain_W_per_m_K": {"a": 7.1, "b": 7.1, "c": 7.4}, "frequency_below_which_heat_is_carried_in_100_nm_grains_cm-1": {"50%": 103, "90%": 225}, "percent_of_heat_by_the_lowest_three_branches_in_100_nm_grains": 69, "lattice_thermal_diffusivity_mm2_per_s": 3.1, "isochoric_heat_capacity_MJ_per_m3_K": 3.88, "heat_carriers": {"median_free_path_nm": 61, "median_speed_km_per_s": 4.2, "median_lifetime_ps": 13, "percent_of_heat_capacity_that_carries_half_the_heat": 0.5}, "frequency_below_which_heat_is_carried_cm-1": {"50%": 83, "90%": 146}, "percent_of_heat_by_frequency_cm-1": {"0 to 50": 21, "50 to 75": 23, "75 to 100": 19, "100 to 125": 16, "125 to 150": 12, "150 to 175": 2, "175 to 200": 1, "200 to 225": 1, "225 to 250": 2, "over 250": 4}, "percent_of_heat_by_branch": {"1": 23, "2": 33, "3": 24, "4": 6, "5": 5, "6": 0, "7 to 84": 9}, "modes_that_carry_the_most_heat": [{"branch": 2, "at": "q = (1/7, 0, 0)", "equivalent_wavevectors": 4, "frequency_cm-1": 38, "speed_km_per_s": 4.6, "lifetime_ps": 74, "percent_of_heat": 6.1}, {"branch": 3, "at": "q = (1/7, 0, 0)", "equivalent_wavevectors": 4, "frequency_cm-1": 65, "speed_km_per_s": 7.7, "lifetime_ps": 24, "percent_of_heat": 5.7}, {"branch": 3, "at": "q = (1/7, 0, 1/5)", "equivalent_wavevectors": 8, "frequency_cm-1": 92, "speed_km_per_s": 7.6, "lifetime_ps": 14, "percent_of_heat": 5.4}, {"branch": 2, "at": "q = (1/7, 0, 1/5)", "equivalent_wavevectors": 8, "frequency_cm-1": 46, "speed_km_per_s": 4.0, "lifetime_ps": 31, "percent_of_heat": 3.4}, {"branch": 2, "at": "q = (1/7, 1/7, 1/5)", "equivalent_wavevectors": 8, "frequency_cm-1": 65, "speed_km_per_s": 4.5, "lifetime_ps": 25, "percent_of_heat": 3.0}, {"branch": 1, "at": "q = (0, 0, 1/5)", "equivalent_wavevectors": 2, "frequency_cm-1": 37, "speed_km_per_s": 4.5, "lifetime_ps": 71, "percent_of_heat": 2.9}, {"branch": 2, "at": "q = (0, 0, 1/5)", "equivalent_wavevectors": 2, "frequency_cm-1": 38, "speed_km_per_s": 4.5, "lifetime_ps": 71, "percent_of_heat": 2.9}, {"branch": 3, "at": "q = (1/7, 1/7, 1/5)", "equivalent_wavevectors": 8, "frequency_cm-1": 108, "speed_km_per_s": 7.0, "lifetime_ps": 9.3, "percent_of_heat": 2.8}], "heat_capacity_weighted_anharmonic_linewidth_percent_of_frequency": 1.7, "cubic_forces_at_classical_thermal_displacements_percent_of_harmonic": 21, "four_phonon_percent_of_heat_carrying_phonons_scattering": 5, "tunnelling_percent_of_conductivity": 6}, "ground_state": {"method": "r²SCAN+U", "program": "dft", "energy_above_hull_meV_per_atom": 18, "magnetic_order": "antiferromagnetic", "kind_of_order_is_decided_in_this_method": false}, "notes_on_the_results": {"notes": ["The force constants were fitted to the forces in 26 randomly displaced supercells, without the long-range forces of Born charges, which couldn't be calculated.", "The forces are those of the antiferromagnetic state that was calculated, at 0 K. Its spins or orbitals then have less symmetry than the crystal, so the fit averages the force constants over their domains, and misses the harmonic forces by 1.7%. Heat that the spins carry is left out, and so is their scattering of phonons. That scattering would lower the lattice's part, above all where the spins are disordered. In our test at 300 K, MnF₂, MnO and MnTe, and NiO and Fe₂O₃ with a U, came out at 0.7 to 1.4 times their measured conductivities, but Cr₂O₃ at 3.4 times.", "The conductivity would be 5% higher without four-phonon scattering, and unchanged in the relaxation-time approximation.", "Our own correction for the longest sound waves, which phono3py's mesh samples poorly, gives 17% of the conductivity.", "The grains' walls are taken to scatter every phonon. The conductivity in grains includes 0.77 W/(m K) of tunnelling, which was calculated again with the walls' scattering added to the modes' widths. The values by axis within one grain include tunnelling.", "Tunnelling isn't calculated again for the mean values without four-phonon scattering and with one isotope of each element, but is held at 0.76 W/(m K).", "By the fitted force constants, the lowest optical mode at Γ is 145 cm⁻¹, moving the atoms mostly perpendicular to c, with 49% of its kinetic energy on Co, 32% on Cu and 15% on O; and the lowest mode of the waves that double the cell, at Z, is 90 cm⁻¹, moving the atoms mostly perpendicular to c, with 31% of its kinetic energy on Co, 30% on Cu, 27% on O (14% on O1 and 13% on O2) and 12% on Al. A mode can be low because its atoms are heavy, so these shares needn't show which atom is held most loosely.", "A separate calculation of its harmonic spectrum, by frozen waves, found no imaginary mode at its own wavevectors.", "The remaining notes are on the crystal's structure and ground state.", "One compound that might be among its lowest competing phases, Cu₅Co₁₉O₃₂ (structure by analogy, space group R3m, with 56 atoms in its primitive cell), went uncalculated, so the energy above the hull may be too low.", "The magnetic order is undecided, since the lowest states are too close to rank with confidence.", "The gap depends on the order: in r²SCAN+U and on the same k-points, another state, with a net moment of 1.0 μB per formula unit, has a gap that is 0.24 eV narrower.", "The crystal has moments on Cu, which has no U, and in our tests on such compounds the gap in r²SCAN+U was typically a third of HSE06's."]}, "run_times": {"this_property": ["Drawing of randomly displaced supercells: 5 s on 4 vCPUs (AMD EPYC).", "r²SCAN+U single point, 30 runs (spin-polarised): from 98 s (168 atoms, 2×2×2 k-mesh) to 18 min (280 atoms, 6 k-points) on 16 vCPUs, summing to 2.8 h.", "PBEsol+U single point, 5 runs (56 atoms, 16 k-points, spin-polarised): 45 to 75 s each on 4 vCPUs (AMD EPYC), summing to 4.5 min.", "PBEsol+U single point, 3 runs (56 atoms, spin-polarised): from 16 s (16 k-points) to 83 s (96 k-points) on 16 vCPUs, summing to 2.2 min.", "PBEsol+U search for the lowest filling of the orbitals (56 atoms, 4 k-points, spin-polarised, light settings): 4.7 min on 16 vCPUs (AMD EPYC).", "PBEsol+U relaxation (56 atoms, 36 k-points, spin-polarised, 6 steps): 73 s on 16 vCPUs (Intel Xeon).", "PBEsol+U single point with band energies, 3 runs (56 atoms, 80 k-points, spin-polarised): from 37 s (bands at 7 k-points) to 1.8 min (bands at 30 k-points) on 16 vCPUs, summing to 4.0 min.", "phono3py and FourPhonon, phonon Boltzmann transport with three-phonon scattering and randomly sampled four-phonon processes, after a fit of force constants to given forces (28 atoms, 245 three-phonon q-points): 4.3 min on 16 vCPUs (Intel Xeon).", "Together these used 49 vCPU-hours."]}}